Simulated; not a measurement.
{"formula": "SrCu2O2", "space_group": "I4_1/amd", "property": "point defect", "of": {"defect": "Mg on Cu's site"}, "method": {"name": "r²SCAN supercell at one k-point, searched from several starting structures in PBEsol, relaxed in VASP, given its energies by single points in our DFT code, corrected for its size, and set against HSE06's band edges", "program": "VASP 6.6.1 for the supercells' structures, with our DFT code for their energies, our DFT code for the band edges and the permittivity, and pydefect 0.10.1 for the correction", "known_error": "Twenty donors' levels were 0.15 eV from measured ones on average, but the seven deeper than 0.1 eV were 0.4 off and the worst 1.4; formation energies were 0.5 eV off for Schottky and Frenkel pairs, nearly all in halides, and a like calculation of neutral oxygen vacancies was 0.8 eV off. All those tests but the oxygen vacancies' had VASP's energies for the supercells, and not our DFT code's. The cells weren't relaxed again in our DFT code, which would usually change the energies only slightly."}, "notes": ["Charges from +1 to −1 were calculated, in a supercell of 50 atoms whose images lie 9.8 Å apart. There, at one mean-value k-point, away from Γ, VASP relaxed eight defect structures with PBEsol, and then, with r²SCAN, the best at each charge that the defect held. A relaxation stops, often at its first step in the second functional, once it is predicted to gain under 4 meV more in the first or 8 meV in the second, and that gain is counted. One that runs out of steps may have up to 50 meV left. The size correction (after Kumagai and Oba) uses a static permittivity of 8.8 to 15.9 by axis.", "O₂ is taken as no richer than at 1000 K and 1 bar, and all else is at 0 K.", "This Mg has its usual valence at a charge of +1, so at −1 the last electrons may be trapped on the host's atoms beside it, or lie in its own 3s shell. Only the nearest neighbours are listed, so longer bonds may be left out. HSE06 often makes so wide a gap too narrow, by a few tenths of an eV or, in the widest, by over 2 eV, so levels may lie further from one edge or both than is given, and one just inside the true gap may be missed. The edges' error also passes into the formation energies of charged states, and of those with a shallow or localised carrier.", "The remaining notes are on the crystal's structure and ground state.", "r²SCAN binds monovalent Cu in oxides too weakly against divalent Cu and the metal, by about 0.1 eV for each Cu atom in our test against measurement. So it makes Cu₂O unstable against CuO and Cu, though the real one is stable.", "r²SCAN puts Cu's and Ag's filled d levels too high, so such a compound's gap is typically 0.8 to 1.5 eV too narrow, and can close."], "caution": "Some of these results are doubtful; see the notes after them.", "structure": {"origin_choice": 2, "cell": {"a": 5.459, "c": 9.795}, "sites": [["Sr", "4a", 0, 0.75, 0.125], ["Cu", "8d", 0, 0, 0.5], ["O", "8e", 0, 0.25, 0.1251]], "relaxed_in": "r²SCAN", "starting_structure": "a calculated one from the Materials Project"}, "values": {"host_band_gap_eV": 3.19, "stable_charges": [1, -1], "further_charges_may_be_stable": true, "transition_levels": [{"charges": "+1/-1", "above_valence_band_eV": 2.59, "below_conduction_band_eV": 0.6}], "formation_energy_with_fermi_level_at_valence_band_top_eV": {"+1": 0.96, "-1": 6.14}, "formation_energy_with_fermi_level_in_mid_gap_eV": 2.56, "growth_for_these_energies": {"favours_the_defect": "most", "chemical_potentials_from_elements_at_0_K_eV": {"Mg": -4.32, "Cu": 0.0}, "in_equilibrium_with": ["the phases into which the crystal would decompose, in its place", "elemental Cu", "solid MgO from the Materials Project", "solid Sr₂CuO₃ from the Materials Project"]}}, "ground_state": {"method": "r²SCAN", "program": "our DFT code", "energy_above_hull_meV_per_atom": 29, "magnetic_order": "none"}, "notes_on_the_results": {"notes": ["Aligned by the mean electrostatic potential, HSE06's valence-band top lies 0.92 eV below r²SCAN's, and its conduction-band bottom 0.12 eV above r²SCAN's, whose gap is 2.15 eV with the supercell's settings. Unless it is said below, a deep level stays put while those edges move, so its depth changes by that edge's shift.", "The formation energies and levels are from single points in our DFT code with r²SCAN, at the same k-point, on the structures that VASP relaxed: the perfect cell's and the defect's at charges of +1, 0 and −1. The elements' energies are our DFT code's too, as the chemical potentials are. The structures, the spins, the orbitals that decide which states count and the trapped electron's binding are VASP's. So are r²SCAN's own gap and band edges above.", "The level (+1/−1) is where those two charges cross, but the charge 0 may be stable between them, since the search for a trapped electron found only one that has at most a quarter of its orbital on any one atom, and whose depth this method can't give. Such a carrier can still be a small polaron that one atom shares with its neighbours. By r²SCAN or r²SCAN+rVV10, with the self-interaction taken out, most that we examined had over two thirds of their orbital on seven atoms. The charge of −1 may not be stable at all, since the state at a charge of 0 may lie lower.", "At a charge of +1, it has 3 O at 1.91 to 2.13 Å, where Cu had 2 O at 1.83 Å, and lies 0.9 Å off the site. At a charge of −1, it has 3 O at 1.86 to 1.93 Å, where Cu had 2 O at 1.83 Å, and lies 0.3 Å off the site, and one O atom has moved 1.4 Å towards the defect's site.", "These energies put the crystal 29 meV per atom above its competing phases of other formulas, which is within the functional's error, so it is taken as level with them, which narrows the chemical potentials' range or fixes them.", "These further numbers aren't settled. A state at a charge of 0 isn't counted, since a carrier might trap itself more deeply. If it is counted, then by r²SCAN's own states, at +1, 0 and −1, the metastable (+1/0) lies 0.51 eV below the conduction-band bottom. At a charge of 0 the search for a trapped electron found one that is bound by 0.66 eV, but only 16% of it lies on its leading atom. The distortion that traps the electron costs 0.60 eV, so that its light would peak at 1.94 eV."]}, "run_times": {"this_property": ["Our DFT code, r²SCAN single point, 5 runs: from 5 s (10 atoms, 75 k-points) to 37 s (50 atoms, 1 k-point, spin-polarised) on 4 vCPUs (Intel Xeon), summing to 1.7 min.", "Our DFT code, HSE06 single point (10 atoms, 75 k-points): 12 s on 16 vCPUs (AMD EPYC).", "Our DFT code, r²SCAN single point with band energies (10 atoms, 147 k-points, bands at 4 k-points): 7 s on 4 vCPUs (AMD EPYC).", "Our DFT code, r²SCAN DFPT Γ-point phonons, permittivity and Born charges with their ground state (10 atoms, 5×5×5 k-mesh, further k-points of its own for the field's response): 24 s on 16 vCPUs (AMD EPYC).", "pydefect, finite-size charge corrections, 10 runs: 2 to 3 s each on 4 vCPUs, summing to 24 s.", "Its runs, timed or not, include those on the perfect crystal, and any on an element, but not those behind its hull of competing phases."]}}